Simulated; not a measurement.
{"formula": "TmAgP2Se6", "space_group": "P-31c", "property": "band gap", "method": {"name": "HSE06, without phonons or spin–orbit coupling", "program": "our DFT code", "known_error": "In our tests on 80 compounds of Cu or Ag, HSE06 missed the measured gap by 0.35 eV on average, and was usually too narrow."}, "notes": ["HSE06's band edges were sought on its k-mesh, at points where the ground state's bands lie at or near their edges, and where its own levels pointed to a narrower gap. So a place that symmetry doesn't fix is usually taken from those bands, and is only rough.", "Real 4f levels can lie within the gap, and absorb light below it.", "Coordinates of k are in the reciprocal axes of the conventional cell.", "The remaining notes are on the crystal's structure and ground state.", "Tm is calculated as trivalent, with its 4f electrons held in the core, so their moment and levels are left out. Its PAW file is pslibrary's, regenerated with an added f projector that was set by agreement with VASP.", "Tm's empty 4f level may really lie below the conduction band, and narrow the gap."], "structure": {"cell": {"a": 6.555, "c": 13.473}, "sites": [["Ag", "2c", "1/3", "2/3", 0.25], ["Tm", "2a", 0, 0, 0.25], ["P", "4f", "1/3", "2/3", 0.6663], ["Se", "12i", 0.02, 0.3423, 0.6177]], "relaxed_in": "r²SCAN+rVV10", "starting_structure": "a calculated one from the Materials Project"}, "values": {"band_gap_eV": 2.49, "gap_type": "indirect", "valence_top_at": "near k = (0.21, 0.17, 0.12)", "conduction_bottom_at": "near k = (0.62, −0.29, 0.11)", "least_direct_gap_eV": 2.6, "least_direct_gap_at": "near k = (0.56, −0.26, 0.03)"}, "ground_state": {"method": "r²SCAN+rVV10", "program": "our DFT code", "energy_above_hull_meV_per_atom": 0, "band_gap_eV": 1.91, "magnetic_order_without_4f_moments": "none"}, "notes_on_the_results": {"notes": ["At their nearest, the two edges' k-points lie 0.25 Å⁻¹ apart."]}, "run_times": {"this_property": ["Our DFT code, HSE06 single point with band energies (20 atoms, 32 k-points, bands at 3 k-points): 4.0 min on 16 vCPUs (AMD EPYC)."]}}